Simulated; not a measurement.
{"formula": "Se2O5", "space_group": "P2_1/c", "property": "effective masses", "method": {"name": "r²SCAN+rVV10 without spin–orbit coupling or phonons, as the bare bands' conductivity masses, averaged over each edge's carriers at 300 K", "program": "The DFT code and BoltzTraP2 26.3.1", "known_error": "In our tests against HSE06 with spin–orbit coupling, r²SCAN's mean masses were 8% off for the electrons of 12 semiconductors and 13% off for the holes of nine, which were mostly too light."}, "notes": ["A carrier's mass is the harmonic mean over directions.", "The distance to the next band is the least at one k-point, among the states within 0.1 eV of the edge.", "Coordinates of k are in the reciprocal axes of the conventional cell.", "The remaining notes are on the crystal's structure and ground state.", "The gap in r²SCAN+rVV10 is typically 20 to 30% too narrow, by our tests."], "caution": "The crystal's structure or ground state is in some doubt; see the notes after the results.", "values": {"electron_mass_mₑ": 1.2, "electron_masses_by_direction_mₑ": {"at 2° from c": 0.68, "along b": 1.1, "at 2° from the normal to the bc plane": 6.8}, "electron_density_of_states_mass_mₑ": 3.6, "effective_density_of_conduction_states_at_300_K_per_cm3": 1.7e+20, "conduction_bottom_at": "near k = (0.5, 0.41, 0)", "distance_to_the_next_conduction_band_eV": 0.0, "hole_mass_mₑ": 2.7, "hole_masses_by_direction_mₑ": {"along b": 2.0, "at 14° from c": 2.7, "at 14° from the normal to the bc plane": 4.5}, "hole_density_of_states_mass_mₑ": 3.7, "effective_density_of_valence_states_at_300_K_per_cm3": 1.8e+20, "valence_top_at": "near k = (0.5, 0.41, 0)", "distance_to_the_next_valence_band_eV": 0.0}, "structure": {"cell": {"a": 4.495, "b": 6.957, "c": 13.589, "beta": 92.35}, "sites": [["Se", "4e", 0.0015, 0.2033, 0.1291], ["Se", "4e", 0.1482, 0.2483, 0.8618], ["O", "4e", 0.2082, 0.6098, 0.8776], ["O", "4e", 0.2073, 0.1541, 0.0384], ["O", "4e", 0.2063, 0.7566, 0.6408], ["O", "4e", 0.2331, 0.5167, 0.3446], ["O", "4e", 0.2475, 0.2103, 0.2294]], "relaxed_in": "r²SCAN+rVV10", "starting_structure": "a measured one from the Crystallography Open Database"}, "ground_state": {"method": "r²SCAN+rVV10", "program": "dft", "energy_above_hull_meV_per_atom": 81, "magnetic_order": "none"}, "notes_on_the_results": {"notes": ["The remaining notes are on the crystal's structure and ground state.", "Learned potentials relaxed some other structures of this formula and put them higher, and DFT didn't calculate them, so one may still be lower."]}, "run_times": {"this_property": ["r²SCAN+rVV10 single point with band energies, 6 runs (28 atoms, 24 k-points): from 19 s (bands at 44 k-points) to 79 s (bands at 320 k-points) on 16 vCPUs, summing to 6.1 min.", "r²SCAN+rVV10 single point with band energies (28 atoms, 24 k-points, bands at 2 k-points): 31 s on 4 vCPUs (AMD EPYC).", "BoltzTraP2, band interpolation and Boltzmann transport (28 atoms, 12 bands, 795 irreducible k-points): 22 s on 4 vCPUs (Intel Xeon).", "Together these used 1.7 vCPU-hours."]}}